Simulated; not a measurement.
{"formula": "CdBeSe2", "space_group": "Pmc2_1", "property": "Bader charges", "method": {"name": "r²SCAN, with Bader's analysis of the density", "program": "our DFT code", "known_error": "In our tests on over 100 crystals, our DFT code's and VASP's mean charges of an element differed by 0.01 e in the median, and by about 0.3 e at most, in perchlorates, where our DFT code's match a calculation with all the electrons."}, "notes": ["A Bader charge is not an oxidation state: in a salt it's usually smaller, and in an alloy it also counts how the atoms share the space.", "Our own script averages the atoms' charges, and gives any maximum of the density on a bond between two like atoms of a non-metal or metalloid to those atoms.", "The remaining notes are on the crystal's structure and ground state.", "The gap in r²SCAN is typically 20 to 30% too narrow, by our tests."], "structure": {"cell": {"a": 3.898, "b": 7.02, "c": 6.548}, "sites": [["Cd", "2a", 0, 0.1741, 0], ["Be", "2b", 0.5, 0.3448, 0.4937], ["Se", "2a", 0, 0.1921, 0.4025], ["Se", "2b", 0.5, 0.3738, 0.8363]], "relaxed_in": "r²SCAN", "starting_structure": "a calculated one from the Alexandria database"}, "values": {"mean_charges_e": {"Cd": 0.81, "Be": 1.64, "Se": -1.22}, "mean_basin_volumes_Å3": {"Cd": 21.1, "Be": 2.5, "Se": 33.0}}, "ground_state": {"method": "r²SCAN", "program": "our DFT code", "energy_above_hull_meV_per_atom": 53, "magnetic_order": "none"}, "run_times": {"this_property": ["Our DFT code, r²SCAN single point with Bader charges (8 atoms, 224 k-points): 21 s on 4 vCPUs (AMD EPYC)."]}}